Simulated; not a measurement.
{"formula": "CsBe2(HPO4)(PO4)", "space_group": "P-1", "property": "spin–orbit splittings at the band edges", "method": {"name": "r²SCAN with spin–orbit coupling", "program": "dft", "known_error": "In our tests on 11 semiconductors with no atom heavier than tellurium, r²SCAN's split-off energies were typically 5% under the measured ones (in Carrier and Wei, arXiv:cond-mat/0403409), while its gaps are usually too narrow, and its spin splittings have had only one test against measurement (Sakano et al., arXiv:1205.3005)."}, "notes": ["The bands, and so the gap, were made self-consistent with spin–orbit coupling, with no atom moved.", "The crystal has an inversion, which with time reversal keeps every level twofold, so no band's spins are split.", "The remaining notes are on the crystal's structure and ground state.", "The gap in r²SCAN is typically 20 to 30% too narrow, by our tests."], "structure": {"cell": {"a": 4.896, "b": 10.746, "c": 13.047, "alpha": 92.51, "beta": 92.49, "gamma": 91}, "sites": [["Cs", "2i", 0.2337, 0.2445, 0.3292], ["Cs", "2i", 0.2455, 0.7778, 0.1548], ["Be", "2i", 0.1659, 0.4317, 0.0429], ["Be", "2i", 0.2203, 0.9533, 0.8718], ["Be", "2i", 0.2877, 0.3314, 0.6644], ["Be", "2i", 0.316, 0.9351, 0.4626], ["H", "2i", 0.2303, 0.5034, 0.5493], ["H", "2i", 0.3311, 0.7251, 0.845], ["P", "2i", 0.1869, 0.0563, 0.6628], ["P", "2i", 0.2216, 0.6692, 0.457], ["P", "2i", 0.2778, 0.1534, 0.0425], ["P", "2i", 0.326, 0.5209, 0.84], ["O", "2i", 0.0809, 0.3651, 0.568], ["O", "2i", 0.091, 0.0957, 0.1187], ["O", "2i", 0.1106, 0.9733, 0.373], ["O", "2i", 0.1521, 0.517, 0.937], ["O", "2i", 0.1965, 0.288, 0.0218], ["O", "2i", 0.2301, 0.1922, 0.6986], ["O", "2i", 0.2257, 0.4226, 0.7619], ["O", "2i", 0.2591, 0.8014, 0.5029], ["O", "2i", 0.2731, 0.9718, 0.7485], ["O", "2i", 0.2746, 0.0814, 0.939], ["O", "2i", 0.2741, 0.652, 0.7955], ["O", "2i", 0.3112, 0.5884, 0.5501], ["O", "2i", 0.3628, 0.0324, 0.5664], ["O", "2i", 0.3748, 0.4927, 0.1277], ["O", "2i", 0.3972, 0.645, 0.3657], ["O", "2i", 0.4254, 0.8417, 0.9095]], "relaxed_in": "r²SCAN", "starting_structure": "a calculated one from the Materials Project"}, "values": {"r²SCAN_gap_without_the_coupling_eV": 6.44, "r²SCAN_gap_with_the_coupling_eV": 6.44, "valence_top_at": "Γ", "conduction_bottom_at": "Γ", "valence_spin_splitting_meV": 0, "valence_spin_splitting_coefficient_α_eV_Å": 0, "conduction_spin_splitting_meV": 0, "conduction_spin_splitting_coefficient_α_eV_Å": 0}, "ground_state": {"method": "r²SCAN", "program": "dft", "energy_above_hull_meV_per_atom": 0, "magnetic_order": "none"}, "notes_on_the_results": {"notes": ["Without the coupling, neither edge is a threefold level that lies clear of the other bands, so no split-off energy is given."]}, "run_times": {"this_property": ["r²SCAN+SOC single point with band energies (56 atoms, 16 k-points, with a search for the band edges over many further k-points): 44 s on 16 vCPUs (AMD EPYC)."]}}